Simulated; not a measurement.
{"formula": "Pu4ZrO10", "space_group": "R-3m", "property": "effective masses", "method": {"name": "r²SCAN without spin–orbit coupling or phonons, as the bare bands' conductivity masses, averaged over each edge's carriers at 300 K", "program": "The DFT code and BoltzTraP2 26.3.1"}, "notes": ["A carrier's mass is the harmonic mean over directions.", "The distance to the next band is the least at one k-point, among the states within 0.1 eV of the edge.", "A density-of-states mass is that of one band with both spins which would hold as many carriers.", "The moments are held in their order, which a real crystal may have lost at 300 K. Another order, even of nearly the same energy, can halve or double a heavy mass.", "Values are capped at 50 mₑ. A heavier mass is only rough, and the interpolation's noise can make it far too light.", "In reality an actinide's 5f bands are much changed by spin–orbit coupling and by correlation, which are left out, so the figures for any edge that is made of them are only a rough guide.", "Coordinates of k are in the reciprocal axes of the conventional cell.", "The remaining notes are on the crystal's structure and ground state.", "A partly filled 5f shell has several states in r²SCAN, and a calculation can end in one that is up to 0.1 eV per atom above the lowest, with another gap and another ranking of the magnetic orders.", "r²SCAN puts the filled 5f levels of plutonium too high and the empty ones too low, so the real gap may be much wider than r²SCAN's, as it was by 1.5 to 2 eV in our tests of three dioxides.", "r²SCAN can choose the wrong magnetic order, or give one to a crystal that really has none."], "caution": "Some of these results are doubtful; see the notes after them.", "values": {"electron_mass_mₑ": 6.0, "electron_masses_by_direction_mₑ": {"in the ab plane": 4.0, "along c": "over 50"}, "electron_density_of_states_mass_mₑ": 5.0, "effective_density_of_conduction_states_at_300_K_per_cm3": 2.8e+20, "conduction_bottom_at": "near k = (0.33, 0.33, 0)", "distance_to_the_next_conduction_band_of_its_spin_eV": 0.1, "distance_to_the_conduction_bottom_of_the_other_spin_eV": 0.18, "hole_mass_mₑ": 8.9, "hole_masses_by_direction_mₑ": {"in the ab plane": 6.0, "along c": "over 50"}, "hole_density_of_states_mass_mₑ": 3.7, "effective_density_of_valence_states_at_300_K_per_cm3": 1.8e+20, "valence_top_at": "Γ", "distance_to_the_next_valence_band_of_its_spin_eV": 0.3, "distance_to_the_valence_top_of_the_other_spin_eV": 0.22}, "structure": {"cell": {"a": 3.773, "c": 46.433}, "sites": [["Pu", "6c", 0, 0, 0.201], ["Pu", "6c", 0, 0, 0.3971], ["Zr", "3a", 0, 0, 0], ["O", "6c", 0, 0, 0.0467], ["O", "6c", 0, 0, 0.1491], ["O", "6c", 0, 0, 0.253], ["O", "6c", 0, 0, 0.3472], ["O", "6c", 0, 0, 0.4491]], "relaxed_in": "r²SCAN", "starting_structure": "a calculated one from the Alexandria database"}, "ground_state": {"method": "r²SCAN", "program": "dft", "energy_above_hull_meV_per_atom": 29, "magnetic_order": "ferrimagnetic"}, "notes_on_the_results": {"notes": ["Electrons, whose edge lies at a point near k = (0.33, 0.33, 0): 4.03 mₑ in the ab plane and 41000 along c, with a harmonic mean of 6.05. Their density-of-states mass, that of one band with both spins which would hold as many carriers as all their valleys do, is 5.01 mₑ. At the edge's own wavevector, the next band of its spin lies 0.18 eV higher. Among the states within 0.1 eV of the edge, that vertical distance falls to about 0.10 eV. The other spin's edge lies about 0.18 eV higher.", "Holes, whose edge lies at Γ: 5.96 mₑ in the ab plane and 7600 along c, with a harmonic mean of 8.94. Their density-of-states mass, that of one band with both spins which would hold as many carriers as all their valleys do, is 3.73 mₑ. At the edge's own wavevector, the next band of its spin lies 0.31 eV lower. Among the states within 0.1 eV of the edge, that vertical distance falls to about 0.30 eV. The other spin's edge lies about 0.22 eV lower.", "The gap of these bands, 0.81 eV, is well under HSE06's, 2.38, so their edges may be other states than the real ones, or have other shapes.", "The remaining notes are on the crystal's structure and ground state.", "The ground state's moments on plutonium are the spins alone, without the orbital moments that spin–orbit coupling brings. The real moments on plutonium, and their order, may be quite different, or they may vanish.", "Its opposed Pu moments are equal, as in an antiferromagnet, and it counts as ferrimagnetic only because no symmetry relates their sites."], "on_the_method": {"known_error": "We have no test on magnets or on bands as narrow as its electrons' and holes', whose masses depend strongly on the functional, and whose real carriers often hop as small polarons."}}, "run_times": {"this_property": ["r²SCAN single point with band energies, 8 runs (15 atoms, 200 k-points, spin-polarised): from 27 s (bands at 33 k-points) to 3.1 min (bands at 320 k-points) on 16 vCPUs, summing to 13 min.", "BoltzTraP2, band interpolation and Boltzmann transport (15 atoms, 15 bands, 167 irreducible k-points): 9 s on 4 vCPUs (AMD EPYC).", "Together these used 3.5 vCPU-hours."]}}